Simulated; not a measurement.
{"formula": "GaAl2P3", "space_group": "Cc", "property": "point defect", "of": {"defect": "interstitial P"}, "method": {"name": "r²SCAN supercell at one k-point, searched from several starting structures in PBEsol, corrected for its size, and set against HSE06's band edges", "program": "VASP 6.6.1, with our DFT code for the band edges and the permittivity, and pydefect 0.10.1 for the correction", "known_error": "This sort of defect wasn't checked systematically, but donors' levels deeper than 0.1 eV were 0.4 eV from measured ones on average, and anion vacancies' 0.6 eV; formation energies were 0.5 eV off for Schottky and Frenkel pairs, nearly all in halides, and a like calculation of neutral oxygen vacancies was 0.8 eV off."}, "notes": ["The remaining notes are on the crystal's structure and ground state.", "The gap in r²SCAN is typically 20 to 30% too narrow, by our tests."], "caution": "Some of these results are doubtful; see the notes after them.", "values": {"host_band_gap_eV": 2.29, "stable_charges": [1, 0, -1], "transition_levels": [{"charges": "+1/0", "above_valence_band_eV": 1.18, "below_conduction_band_eV": 1.11}, {"charges": "0/-1", "above_valence_band_eV": 1.26, "below_conduction_band_eV": 1.03}], "formation_energy_with_fermi_level_at_valence_band_top_eV": {"+3": 2.6, "+2": 2.61, "+1": 2.45, "0": 3.63, "-1": 4.9}, "formation_energy_with_fermi_level_in_mid_gap_eV": 3.6, "growth_for_these_energies": {"favours_the_defect": "most", "chemical_potentials_from_elements_at_0_K_eV": {"P": 0.0}, "in_equilibrium_with": ["elemental P"]}, "opposite_growth": {"chemical_potentials_from_elements_at_0_K_eV": {"P": -1.05}, "in_equilibrium_with": ["elemental Ga", "solid GaP from the Materials Project"], "adds_to_formation_energy_eV": 1.05}, "unpaired_electrons": {"+1": 0, "0": 1, "-1": 0}, "capture_of_a_carrier": {"charge_before": 0, "captures": "hole", "zero_phonon_line_eV": 1.18, "relaxation_energy_eV": 0.95, "mean_phonon_energy_meV": null, "huang_rhys_factor": null, "classical_barrier_to_nonradiative_capture_eV": null, "emission_peak_if_radiative_eV": null, "emission_width_at_300_K_eV": null}}, "structure": {"cell": {"a": 6.702, "b": 11.606, "c": 6.701, "beta": 109.48}, "sites": [["Ga", "4a", 0, 0.083, 0], ["Al", "4a", 0.0002, 0.2499, 0.5001], ["Al", "4a", 0.4996, 0.0834, 0.5], ["P", "4a", 0.3749, 0.4168, 0.1252], ["P", "4a", 0.3752, 0.2503, 0.6251], ["P", "4a", 0.3749, 0.0834, 0.125]], "relaxed_in": "r²SCAN", "starting_structure": "a calculated one from the Alexandria database"}, "ground_state": {"method": "r²SCAN", "program": "our DFT code", "energy_above_hull_meV_per_atom": 3, "magnetic_order": "none"}, "notes_on_the_results": {"notes": ["Charges from +3 to −3 were calculated, in a supercell of 48 atoms whose images lie 10.2 Å apart. There, at one mean-value k-point, away from Γ, VASP relaxed 24 defect structures with PBEsol, and then, with r²SCAN, the best at each charge that the defect held. A relaxation stops, often at its first step in the second functional, once it is predicted to gain under 4 meV more in the first or 8 meV in the second, and that gain is counted. One that runs out of steps may have up to 50 meV left. The size correction (after Kumagai and Oba) uses a static permittivity of 10.1.", "Aligned by the mean electrostatic potential, HSE06's valence-band top lies 0.30 eV below r²SCAN's, and its conduction-band bottom 0.07 eV above r²SCAN's, whose gap is 1.93 eV with the supercell's settings. Unless it is said below, a deep level stays put while those edges move, so its depth changes by that edge's shift.", "At a charge of −1, it has 1 P at 2.18 Å, 1 Ga at 2.22 Å and 2 Al at 2.51 to 2.55 Å, and one P atom has moved 1.0 Å away from it. At a charge of 0, with one unpaired electron and 64% of the atoms' spin on two P, it has 1 P at 2.11 Å, 1 Ga at 2.25 Å and 1 Al at 2.57 Å, and one P atom has moved 1.0 Å away from it. At a charge of +1, it has 2 P at 2.19 to 2.24 Å and 1 Ga at 2.22 Å, and one Ga atom has moved 1.0 Å away from it.", "At a charge of +3 it or the atoms near it can rearrange, but the best such structure that was found misses being stable by 0.15 eV where it comes nearest: it has 3 P at 2.36 to 2.40 Å, 3 Al at 2.57 to 2.84 Å and 1 Ga at 2.60 Å.", "These energies put the crystal 3 meV per atom above its competing phases of other formulas, which is within the functional's error, so it is taken as level with them, which narrows the chemical potentials' range or fixes them.", "At a charge of 0 the defect can capture a hole from the valence-band top, which frees 1.18 eV. The atoms then rearrange, by 19.9 amu^½ Å in mass-weighted distance, and give 0.95 eV to phonons, so the emission peaks at 0.24 eV. Of that relaxation, 0.06 eV is the correction for the cell's size, mostly for the ions' polarisation beyond it. The motion and its forces are only those within the cell. An atom moves by 1.5 Å or more, so that distance is too long if a like site lies nearer. By the forces that set off that motion, the phonons' mean energy is 16 meV, and so the Huang–Rhys factor is 60. That makes the band 0.29 eV wide at half its height in the cold, and 0.53 eV at 300 K. The two states' parabolas cross 0.01 eV up, which is the classical barrier to capture without light. Any error in HSE06's gap passes into these energies. One pair of parabolas doesn't describe so long a move, so the phonons' energy, the Huang–Rhys factor and the barrier can't be trusted. By these energies so much of what the capture frees goes to phonons that it would hardly give light, so its peak and width are only for information. In our tests in GaN, this method's emission peaks were 0.15 to 0.9 eV too low.", "The size correction reaches 2.2 eV, so the energy at a charge of +3 is less sure. The charge 0 is stable by only 0.04 eV, which is within this method's error, so it may not be stable at all. Each charge's spin was chosen at a k-point that splits degenerate levels, and in PBEsol unless another came close there, so a higher one may be the true one. Only its likeliest places were calculated, so a lower one may have been missed. Only the nearest neighbours are listed, so longer bonds may be left out."]}, "run_times": {"this_property": ["Our DFT code, r²SCAN single point (12 atoms, 36 k-points): 8 s on 4 vCPUs (AMD EPYC).", "Our DFT code, HSE06 single point with band energies (12 atoms, 36 k-points, bands at 2 k-points): 63 s on 16 vCPUs (AMD EPYC).", "Our DFT code, r²SCAN single point with band energies (12 atoms, 84 k-points, bands at 4 k-points): 11 s on 4 vCPUs (AMD EPYC).", "Our DFT code, r²SCAN DFPT Γ-point phonons, permittivity and Born charges with their ground state (12 atoms, 4×4×4 k-mesh, 6×6×6 k-mesh for the density and further k-points of its own for the field's response): 83 s on 16 vCPUs (AMD EPYC).", "pydefect, finite-size charge corrections, 29 runs: 2 to 3 s each on 4 vCPUs, summing to 60 s.", "Its runs, timed or not, include those on the perfect crystal, and any on an element, but not those behind its hull of competing phases."]}}